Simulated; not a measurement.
{"formula": "VAl13", "space_group": "C2/m", "property": "optical response and colour of a metal", "method": {"name": "r²SCAN", "program": "dft", "known_error": "In our tests on 21 metals, its reflectance near 633 nm missed the measured one by 4 percentage points in the median, but by 19 to 28 in copper, TiN and AuAl₂, and in an earlier test by 38 in VN."}, "notes": ["The spectrum is that of independent particles, without local fields or spin–orbit coupling. The free electrons' damping isn't calculated, but taken as 0.1 eV. The transitions between bands are smeared by 0.1 eV, and their lifetimes, which would smooth peaks and dips, are left out.", "A reflectance is a flat surface's at normal incidence, and the colour is that of its mirror reflection in daylight. They and ε are means over polarisations. The film is free-standing and has that mean ε, and the sunlight is AM1.5G. The sphere is far smaller than the wavelength, and a value for a range is a mean over photon energy.", "The lowest plasmon is taken as the first energy at which ε₁ rises through zero with an ε₂ under 2, or under 5 if that zero is sharp. The strongest peak of energy loss can lie far higher. Over 8 eV ε₁ often grazes zero, so the plasmon can be many eV wide, and another zero could have counted. Its energy hasn't been tested against measurement."], "structure": {"cell": {"a": 10.803, "b": 8.17, "c": 5.21, "beta": 103.06}, "sites": [["V", "2a", 0, 0, 0], ["Al", "2c", 0, 0, 0.5], ["Al", "4i", 0.2336, 0, 0.8967], ["Al", "4i", 0.3908, 0, 0.5851], ["Al", "8j", 0.0773, 0.2857, 0.8054], ["Al", "8j", 0.1791, 0.1775, 0.2995]], "relaxed_in": "r²SCAN", "starting_structure": "a calculated one from the Open Quantum Materials Database"}, "values": {"unscreened_plasma_energy_of_free_electrons_eV": 4.44, "least_unscreened_plasma_energy_over_polarisations_eV": 3.57, "polarisation_of_plasmon_and_onset": "in the direction in which the crystal conducts best", "lowest_plasmon_eV": 16.35, "interband_onset_eV": null, "reflectance_percent": {"450 nm": 76, "550 nm": 77, "633 nm": 77, "650 nm": 76}, "permittivity_at_633_nm": {"ε1": -28, "ε2": 49}, "interband_ε2": {"0.5 eV": 155, "0.75 eV": 124, "1 eV": 104, "1.25 eV": 85, "1.5 eV": 68, "2 eV": 46, "3 eV": 21, "5 eV": 4.1}, "plasmonic_quality_−ε1/ε2_at_633_nm": 0.56, "colour_CIELAB": {"L*": 90, "a*": 0, "b*": 0, "C*": 0}, "sunlight_absorbed_by_an_opaque_piece_percent": 23, "daylight_through_a_10_nm_film_percent": 8, "width_of_hyperbolic_range_eV": 0.0, "absorption_of_a_small_sphere_in_water_um2_per_um3": {"400 to 700 nm": 5.8, "700 to 1350 nm": 1.8}, "mean_interband_ε2_from_800_to_2500_nm": 104}, "ground_state": {"method": "r²SCAN", "program": "dft", "energy_above_hull_meV_per_atom": 68, "magnetic_order": "none"}, "notes_on_the_results": {"notes": ["The free electrons' plasma energy is 4.44 eV (5.3 along c, 4.3 along b and 3.6 perpendicular to the bc plane). The plasmon is given for light polarised in the direction in which the crystal conducts best. With the transitions between bands, the lowest plasmon lies at 16.35 eV, where that polarisation's ε₁ rises through zero and ε₂, with the free electrons' part, is 0.07.", "For light polarised in the direction in which the crystal conducts best, the ε₂ of the transitions between bands is already over 1 at 0.3 eV, the lowest energy that is looked at, so no onset is given. A clear window, in which it stays under 1 just above the plasmon, is looked for only where the plasmon lies under 5 eV.", "At 633 nm, depending on the polarisation, the reflectance runs from 74 to 79%, a contrast of 5 points.", "The absorption of a small sphere of it in water has no strong, clear peak between 0.5 and 5 eV, but rises to 36 μm² per μm³ by 5 eV. The sphere's plasmon needs ε₁ near −3.5 and a small ε₂.", "From 0.3 eV, the lowest energy that is looked at, to 1.04 eV, ε₁ is negative for one polarisation and positive for another. But to count as hyperbolic it has to be larger in size than ε₂ in both, and no such range is 0.05 eV wide. Within that stretch it comes nearest at 0.47 eV, where ε is −66 + 204i along c and 42 + 133i perpendicular to the bc plane."]}, "run_times": {"this_property": ["r²SCAN single point with independent-particle optics (14 atoms, 324 k-points, 101 bands, k·p interpolation between the k-points): 33 s on 16 vCPUs (AMD EPYC)."]}}